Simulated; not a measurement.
{"formula": "Cs4TlF5", "space_group": "I4", "property": "Bader charges", "method": {"name": "r²SCAN, with Bader's analysis of the density", "program": "our DFT code", "known_error": "In our tests on over 100 crystals, our DFT code's and VASP's mean charges of an element differed by 0.01 e in the median, and by about 0.3 e at most, in perchlorates, where our DFT code's match a calculation with all the electrons."}, "notes": ["A Bader charge is not an oxidation state: in a salt it's usually smaller, and in an alloy it also counts how the atoms share the space.", "Our own script averages the atoms' charges, and gives any maximum of the density on a bond between two like atoms of a non-metal or metalloid to those atoms.", "The values leave out spin–orbit coupling.", "The remaining notes are on the crystal's structure and ground state.", "Without spin–orbit coupling, the gap in r²SCAN of a halide of Tl or Pb is typically about 10% too narrow.", "With spin–orbit coupling a gap in r²SCAN is usually too narrow, so it needn't be nearer the real one than the gap without."], "values": {"mean_charges_e": {"Cs": 0.89, "Tl": 0.79, "F": -0.87}, "mean_basin_volumes_Å3": {"Cs": 35.4, "Tl": 31.5, "F": 17.5}}, "structure": {"cell": {"a": 9.288, "c": 6.036}, "sites": [["Cs", "8c", 0.0994, 0.2966, 0], ["Tl", "2a", 0, 0, 0.5167], ["F", "2a", 0, 0, 0.1236], ["F", "8c", 0.0939, 0.2889, 0.4974]], "relaxed_in": "r²SCAN", "starting_structure": "a calculated one from the Alexandria database"}, "ground_state": {"method": "r²SCAN", "program": "our DFT code", "energy_above_hull_meV_per_atom": 12, "magnetic_order": "none"}, "run_times": {"this_property": ["Our DFT code, r²SCAN single point with Bader charges (10 atoms, 160 k-points): 26 s on 4 vCPUs (Intel Xeon)."]}}